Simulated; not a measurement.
{"formula": "VNi9Cu2", "space_group": "P4/mmm", "property": "relaxed structure and formation energy", "method": {"name": "r²SCAN", "program": "dft", "known_error": "On magnetic metals in our tests, it missed measured formation enthalpies by 0.08 eV per atom and volumes by 2% on average. Its competing phases and elements may have used any of our builds. Put on one zero, their energies agreed within 0.13 meV per atom in nine of ten, but about one magnetic run in fifty ended in another state."}, "notes": ["A learned potential took the relaxation's first steps, and DFT finished it. No distortion of lower symmetry was looked for, except any that an order of spins or orbitals brings, so the crystal may be unstable against one.", "The hull is built from a list of measured and predicted phases of these elements, in the same method. Most of those were relaxed by a learned potential and then loosely by DFT, which in a few left the potential's cell as it was.", "In our tests the cohesive energies of 22 transition metals missed by 0.4 eV per atom on average, and a compound carries its elements' errors in proportion.", "The states at the Fermi level are averaged over about 0.1 eV.", "A label such as Ni1 counts that element's sites, in the structure's order.", "The formation energy is relative to bcc V, ferromagnetic fcc Ni and fcc Cu.", "Our list of phases has no other structure of this formula, so none was compared.", "r²SCAN can give a metal moments that are too large, or that the real one lacks, and can choose the wrong order."], "caution": "Some of these results are doubtful; see the notes after them.", "structure": {"cell": {"a": 3.507, "c": 10.489}, "sites": [["V", "1a", 0, 0, 0], ["Ni", "1c", 0.5, 0.5, 0], ["Ni", "2e", 0, 0.5, 0.5], ["Ni", "2h", 0.5, 0.5, 0.333], ["Ni", "4i", 0, 0.5, 0.1649], ["Cu", "2g", 0, 0, 0.3345]], "relaxed_in": "r²SCAN", "before_relaxation": {"source": "a calculated one from the Alexandria database", "space_group": "P4/mmm", "cell": {"a": 3.548, "c": 10.611}, "sites": [["V", "1a", 0, 0, 0], ["Ni", "1c", 0.5, 0.5, 0], ["Ni", "2e", 0, 0.5, 0.5], ["Ni", "2h", 0.5, 0.5, 0.3331], ["Ni", "4i", 0, 0.5, 0.1644], ["Cu", "2g", 0, 0, 0.3342]]}}, "values": {"formation_energy_eV_per_atom": -0.044, "energy_above_hull_meV_per_atom": 30, "cohesive_energy_eV_per_atom": 4.57, "band_gap_eV": 0.0, "states_at_fermi_level_per_eV_per_atom": 0.86, "unenhanced_sommerfeld_coefficient_mJ_per_K2_per_mol_of_atoms": 2.02, "density_g_per_cm3": 9.09, "volume_Å3_per_atom": 10.75, "magnetic_order": "ferromagnetic", "kind_of_order_is_decided_in_this_method": false, "net_moment_μB_per_formula_unit": 3.41, "dimensions_of_bonding": 3, "is_polar": false, "nearest_neighbours_Å": {"Ni–Ni": 2.46, "V–Ni": 2.46, "Ni–Cu": 2.47}, "neighbours": {"V": "12 Ni (8 at 2.46 and 4 at 2.48 Å) [cuboctahedron]", "Ni1": "8 Ni at 2.46 Å and 4 V at 2.48 Å [cuboctahedron]", "Ni2": "4 Cu at 2.47 Å and 8 Ni at 2.48 Å [cuboctahedron]", "Ni3": "8 Ni (4 at 2.48 and 4 at 2.49 Å) and 4 Cu at 2.48 Å [cuboctahedron]", "Ni4": "2 V at 2.46 Å, 8 Ni (2 at 2.46, 4 at 2.48 and 2 at 2.49 Å) and 2 Cu at 2.50 Å [cuboctahedron]", "Cu": "12 Ni (4 at 2.47, 4 at 2.48 and 4 at 2.50 Å) [cuboctahedron]"}, "shortest_distances_of_other_pairs_Å": {"Cu–Cu": 3.47, "V–V": 3.51, "V–Cu": 3.51}, "lowest_mixture_of_other_formulas": [{"formula": "Ni", "share_of_atoms": 0.5}, {"formula": "VNi3", "space_group": "I4/mmm", "share_of_atoms": 0.333, "formation_energy_eV_per_atom": -0.223, "structure_is_from": "the Materials Project"}, {"formula": "Cu", "share_of_atoms": 0.167}], "energy_above_that_mixture_meV_per_atom": 30}, "notes_on_the_results": {"notes": ["The magnetic order is undecided, since the lowest states are too close to rank with confidence."]}, "run_times": {"relaxation_and_ground_state": ["The learned potential PET-OMat, first guess at the structure, which DFT may not use (12 atoms): 5 s on 4 vCPUs (AMD EPYC).", "r²SCAN single point, 14 runs (12 atoms): from 19 s (100 k-points, spin-polarised) to 57 s (384 k-points, spin-polarised, light settings) on 4 vCPUs (Intel Xeon), summing to 8.2 min.", "r²SCAN single point, 40 runs (spin-polarised): from 11 s (12 atoms, 384 k-points, light settings) to 97 s (24 atoms, 192 k-points, light settings) on 16 vCPUs (Intel Xeon), summing to 22 min.", "r²SCAN relaxation (12 atoms, 288 k-points, spin-polarised, 5 steps): 20 s on 16 vCPUs (Intel Xeon).", "r²SCAN single point, 10 runs (spin-polarised, light settings): from 48 s to 7.7 min (both of those: 12 atoms, 384 k-points) on 16 vCPUs (Intel Xeon), summing to 29 min.", "r²SCAN single point (12 atoms, 384 k-points, spin-polarised, light settings): 4.4 min on 4 vCPUs (Intel Xeon).", "r²SCAN single point with band energies (12 atoms, 784 k-points, bands at 164 k-points, spin-polarised): 23 s on 16 vCPUs (Intel Xeon).", "Together these used 15 vCPU-hours."]}}